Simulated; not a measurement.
{"formula": "SrPdAuAl2", "space_group": "P4/nmm", "property": "Bader charges", "method": {"name": "r²SCAN, with Bader's analysis of the density", "program": "our DFT code", "known_error": "In our tests on over 100 crystals, our DFT code's and VASP's mean charges of an element differed by 0.01 e in the median, and by about 0.3 e at most, in perchlorates, where our DFT code's match a calculation with all the electrons."}, "notes": ["Sites are numbered by element in the order of the structure's list, and are given only where an element's atoms differ by 0.05 e or more.", "A Bader charge is not an oxidation state: in a salt it's usually smaller, and in an alloy it also counts how the atoms share the space.", "Our own script averages the atoms' charges, and gives any maximum of the density on a bond between two like atoms of a non-metal or metalloid to those atoms.", "Electrons between the atoms, as in an electride, count as an atom's unless the density has a maximum there.", "The values leave out spin–orbit coupling."], "values": {"mean_charges_e": {"Sr": 1.4, "Pd": -2.49, "Au": -1.71, "Al": 1.4}, "charges_of_unlike_sites_e": {"Al1": 1.32, "Al2": 1.47}, "mean_basin_volumes_Å3": {"Sr": 18.5, "Pd": 33.6, "Au": 29.5, "Al": 11.1}}, "structure": {"origin_choice": 2, "cell": {"a": 4.518, "c": 10.171}, "sites": [["Sr", "2c", 0.25, 0.25, 0.2479], ["Pd", "2c", 0.25, 0.25, 0.6208], ["Au", "2a", 0.75, 0.25, 0], ["Al", "2b", 0.75, 0.25, 0.5], ["Al", "2c", 0.25, 0.25, 0.8697]], "relaxed_in": "r²SCAN", "starting_structure": "a calculated one from the Open Quantum Materials Database"}, "ground_state": {"method": "r²SCAN", "program": "our DFT code", "energy_above_hull_meV_per_atom": 78, "magnetic_order": "none"}, "run_times": {"this_property": ["Our DFT code, r²SCAN single point with Bader charges (10 atoms, 432 k-points): 20 s on 4 vCPUs (AMD EPYC)."]}}